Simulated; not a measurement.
{"formula": "SrCaAs2O7", "space_group": "P-1", "property": "electric field gradients and quadrupole couplings", "method": {"name": "r²SCAN", "program": "dft", "known_error": "In our tests on 74 crystals, 83 quadrupole couplings of various elements lay typically 10% from the measured ones, and within 25% four times in five, though small ones can be far off."}, "notes": ["The gradients are for atoms at rest. Vzz is the tensor's principal value of largest size. A coupling is the size of eQVzz/h, for the isotope's tabulated quadrupole moment Q (Stone, IAEA, INDC(NDS)-0833, 2021). A site's number counts its element's sites in the structure's order.", "The remaining notes are on the crystal's structure and ground state.", "The gap in r²SCAN is typically 20 to 30% too narrow, by our tests."], "caution": "Some of these results are doubtful; see the notes after them.", "values": {"sites": {"Sr": {"Vzz_1e21_V_per_m2": -7.89, "asymmetry": 0.92, "isotope": "87Sr", "quadrupole_coupling_size_MHz": 58.2, "highest_NQR_line_MHz": 9.0}, "Ca": {"Vzz_1e21_V_per_m2": -2.84, "asymmetry": 0.98, "isotope": "43Ca", "quadrupole_coupling_size_MHz": 2.8, "highest_NQR_line_MHz": 0.539}, "As1": {"Vzz_1e21_V_per_m2": 15.6, "asymmetry": 0.3, "Vzz_axis": "towards a neighbouring O", "isotope": "75As", "quadrupole_coupling_size_MHz": 117, "highest_NQR_line_MHz": 59.4}, "As2": {"Vzz_1e21_V_per_m2": 15.4, "asymmetry": 0.19, "Vzz_axis": "towards a neighbouring O", "isotope": "75As", "quadrupole_coupling_size_MHz": 116, "highest_NQR_line_MHz": 58.4}, "O1": {"Vzz_1e21_V_per_m2": 12.9, "asymmetry": 0.08, "isotope": "17O", "quadrupole_coupling_size_MHz": 7.97, "highest_NQR_line_MHz": 2.39}, "O2": {"Vzz_1e21_V_per_m2": 12.8, "asymmetry": 0.03, "isotope": "17O", "quadrupole_coupling_size_MHz": 7.91, "highest_NQR_line_MHz": 2.37}, "O3": {"Vzz_1e21_V_per_m2": 13.8, "asymmetry": 0.09, "isotope": "17O", "quadrupole_coupling_size_MHz": 8.55, "highest_NQR_line_MHz": 2.56}, "O4": {"Vzz_1e21_V_per_m2": 12.7, "asymmetry": 0.08, "isotope": "17O", "quadrupole_coupling_size_MHz": 7.85, "highest_NQR_line_MHz": 2.35}, "O5": {"Vzz_1e21_V_per_m2": 13.8, "asymmetry": 0.58, "isotope": "17O", "quadrupole_coupling_size_MHz": 8.54, "highest_NQR_line_MHz": 2.42}, "O6": {"Vzz_1e21_V_per_m2": 13.6, "asymmetry": 0.12, "isotope": "17O", "quadrupole_coupling_size_MHz": 8.44, "highest_NQR_line_MHz": 2.52}, "O7": {"Vzz_1e21_V_per_m2": 13.6, "asymmetry": 0.17, "isotope": "17O", "quadrupole_coupling_size_MHz": 8.41, "highest_NQR_line_MHz": 2.51}}}, "structure": {"cell": {"a": 5.889, "b": 7.173, "c": 7.551, "alpha": 101.58, "beta": 90.12, "gamma": 98.6}, "sites": [["Sr", "2i", 0.1839, 0.2727, 0.4383], ["Ca", "2i", 0.186, 0.1734, 0.9], ["As", "2i", 0.2939, 0.6725, 0.8793], ["As", "2i", 0.3156, 0.7773, 0.3204], ["O", "2i", 0.0965, 0.82, 0.8732], ["O", "2i", 0.1081, 0.9141, 0.3217], ["O", "2i", 0.212, 0.4489, 0.7672], ["O", "2i", 0.2567, 0.6302, 0.4643], ["O", "2i", 0.292, 0.6241, 0.1018], ["O", "2i", 0.4147, 0.1096, 0.6584], ["O", "2i", 0.4385, 0.2263, 0.1494]], "relaxed_in": "r²SCAN", "starting_structure": "a guess, made by putting other elements into another crystal's structure, and relaxing or resizing it with learned potentials"}, "ground_state": {"method": "r²SCAN", "program": "dft", "energy_above_hull_meV_per_atom": 0, "magnetic_order": "none"}, "notes_on_the_results": {"notes": ["By Löwdin's projections, As1's p orbital along the axis of Vzz holds 0.65 electrons, and the two across it 0.67 each on average; As2's p orbital along the axis of Vzz holds 0.66 electrons, and the two across it 0.67 each on average. These counts move charge from anions to cations, so they compare only between sites with like neighbours, and to about 0.03 electron. In our tests an imbalance of under 0.2 electron followed the gradient poorly.", "Where the asymmetry is near 1, Vzz's sign and axis say little."]}, "run_times": {"this_property": ["r²SCAN single point with electric field gradients (22 atoms, 144 k-points): 15 s on 16 vCPUs (AMD EPYC).", "r²SCAN single point (22 atoms, 144 k-points): 38 s on 16 vCPUs (AMD EPYC).", "Together these used 14 vCPU-minutes."]}}